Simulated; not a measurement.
{"formula": "(NO2)BF4", "space_group": "P2_1/c", "property": "orbital make-up of the electronic states", "method": {"name": "r²SCAN+rVV10, with Löwdin's projections of the states", "program": "our DFT code", "known_error": "In our tests on 61 crystals, our DFT code and VASP agreed within 0.05 eV on a centre and 1 point on a share nine times in ten, but another choice of orbitals often changes a share by 10 to 60% of itself, and typically moves a centre by 0.1 eV, or by 0.3 for an early metal's d and 0.7 for a metal's p."}, "notes": ["Our DFT code projects the states on free atoms' orbitals, made orthogonal by Löwdin's method, and our own script averages over energy, so counts and shares are approximate.", "A shell's centre is the mean energy of the middle 80% of its filled states, over all its element's atoms, and its marks are the means around their 10% and 90% points. Its count includes its share of the bonds, so a formally empty shell has one too.", "What a shell has below the lowest energy that is counted, as in the 2s bands of N, O and F, is left out, so its count can be short.", "Energies are from the valence-band top, and states are counted down to −12 eV. A shell may have gaps between its marks, so its centre is a mean and needn't be a level. Weight in a distant band can pull a mark far out, and the centre too.", "The shares of the highest filled and the lowest empty state are means over any states that are degenerate with them. Those within 0.3 eV can differ, since a flatter band nearby can outweigh that state.", "The rest of the states lies in shells that aren't named, such as most elements' outer s, or in no orbital, as between the atoms.", "The remaining notes are on the crystal's structure and ground state.", "In a crystal of molecules, the gap in r²SCAN+rVV10 was typically 35 to 45% narrower than by G₀W₀ in our tests."], "values": {"filled_shells": {"B 2p": {"electrons_per_atom": 0.8, "centre_eV": -3.91, "lower_mark_eV": -4.2, "upper_mark_eV": -3.0}, "N 2p": {"electrons_per_atom": 2.2, "centre_eV": -9.45, "lower_mark_eV": -9.5, "upper_mark_eV": -9.2}, "O 2p": {"electrons_per_atom": 3.9, "centre_eV": -6.33, "lower_mark_eV": -10.0, "upper_mark_eV": -3.5}, "F 2p": {"electrons_per_atom": 5.6, "centre_eV": -1.67, "lower_mark_eV": -4.5, "upper_mark_eV": -0.1}}, "shares_within_0.3_eV_of_the_valence_band_top_percent": {"F 2p": 99}, "shares_within_0.3_eV_of_the_conduction_band_bottom_percent": {"O 2p": 54, "N 2p": 44, "F 2p": 1, "the rest": 1}, "shares_of_the_highest_filled_state_percent": {"F 2p": 99}, "shares_of_the_lowest_empty_state_percent": {"O 2p": 54, "N 2p": 44, "F 2p": 1, "the rest": 2}}, "structure": {"cell": {"a": 6.394, "b": 6.735, "c": 8.971, "beta": 102.97}, "sites": [["B", "4e", 0.2343, 0.1907, 0.4931], ["N", "4e", 0.2695, 0.7235, 0.2679], ["O", "4e", 0.1717, 0.6591, 0.3443], ["O", "4e", 0.3689, 0.7126, 0.6921], ["F", "4e", 0.0443, 0.2062, 0.9321], ["F", "4e", 0.2149, 0.0911, 0.6265], ["F", "4e", 0.276, 0.0545, 0.3852], ["F", "4e", 0.4037, 0.1728, 0.0295]], "relaxed_in": "r²SCAN+rVV10", "starting_structure": "a measured one from the Crystallography Open Database"}, "ground_state": {"method": "r²SCAN+rVV10", "program": "our DFT code", "energy_above_hull_meV_per_atom": 0, "magnetic_order": "none"}, "run_times": {"this_property": ["Our DFT code, r²SCAN+rVV10 single point with density of states (32 atoms, 48 k-points, 567-point k-mesh for the density of states): 92 s on 16 vCPUs (Intel Xeon)."]}}